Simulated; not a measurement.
{"formula": "NaFe(SO4)F", "space_group": "C2/c", "property": "band gap", "method": {"name": "HSE06, without phonons or spin–orbit coupling", "program": "dft", "known_error": "In our tests on 44 magnetic insulators of 3d metals, HSE06 missed the measured gap, mostly an edge of absorption, by 0.7 eV on average, and was usually too wide."}, "notes": ["Whether the gap is direct is judged in the zone of the magnetic cell, which is twice as large as the crystal's primitive cell and folds its bands.", "Excitations within a partly filled d shell can absorb light far below this gap.", "The remaining notes are on the crystal's structure and ground state.", "r²SCAN+U can choose the wrong magnetic order, or give one to a crystal that really has none."], "structure": {"cell": {"a": 6.647, "b": 8.715, "c": 7.199, "beta": 113.37}, "sites": [["Na", "4e", 0, 0.3388, 0.25], ["Fe", "4a", 0, 0, 0], ["S", "4e", 0, 0.6814, 0.25], ["O", "8f", 0.1108, 0.2209, 0.6497], ["O", "8f", 0.1615, 0.4191, 0.9032], ["F", "4e", 0, 0.0881, 0.25]], "relaxed_in": "r²SCAN+U (U = 2.5 eV on Fe)", "starting_structure": "a calculated one from the Materials Project"}, "values": {"band_gap_eV": 4.45, "gap_type": "direct", "least_direct_gap_eV": 4.45, "sizes_of_the_largest_moments_within_atomic_spheres_μB": {"Fe": 3.41}}, "ground_state": {"method": "r²SCAN+U", "program": "dft", "energy_above_hull_meV_per_atom": 0, "band_gap_eV": 3.67, "magnetic_order": "antiferromagnetic"}, "run_times": {"this_property": ["HSE06 single point with band energies (32 atoms, 20 k-points, bands at 1 k-point, spin-polarised): 8.1 min on 16 vCPUs (AMD EPYC)."]}}